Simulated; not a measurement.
{"formula": "CdInSbTe", "space_group": "R3m", "property": "self-trapping of a carrier as a small polaron", "of": {"carrier": "hole"}, "method": {"name": "r²SCAN+rVV10 supercell at one k-point, searched from several distortions in PBEsol, with the carrier's self-interaction avoided by taking its energy from an orbital of the distorted, neutral cell and its forces from a run with a twentieth of it", "program": "VASP 6.6.1, with our DFT code for the permittivities", "known_error": "In 34 cases in oxides and halides, of which only three were free holes, it agreed with measurement on whether a carrier traps itself."}, "notes": ["A starting distortion around a single atom was calculated for Sb, Te and In, and for no other element.", "The values leave out spin–orbit coupling.", "The remaining notes are on the crystal's structure and ground state.", "The ground state's two gaps alone don't show whether spin–orbit coupling has inverted the bands.", "Without spin–orbit coupling, a narrow gap in r²SCAN+rVV10 of a compound of Sb, Te, Hg or Tl can be too wide as well as too narrow.", "With spin–orbit coupling a gap in r²SCAN+rVV10 is usually too narrow, unless the bands are inverted, so it needn't be nearer the real one than the gap without."], "structure": {"cell": {"a": 4.605, "c": 22.666}, "sites": [["Cd", "3a", 0, 0, 0], ["In", "3a", 0, 0, 0.4961], ["Sb", "3a", 0, 0, 0.123], ["Te", "3a", 0, 0, 0.6217]], "relaxed_in": "r²SCAN+rVV10", "starting_structure": "a calculated one, made by putting other elements into a structure from the Materials Project or the Crystallography Open Database and relaxing it with the learned potential PET-OMat"}, "values": {"trapping_energy_eV": 0.0}, "ground_state": {"method": "r²SCAN+rVV10", "program": "our DFT code", "energy_above_hull_meV_per_atom": 17, "magnetic_order": "none"}, "notes_on_the_results": {"notes": ["The supercell has 48 atoms, and its images lie 12.2 Å apart. In that cell, at one mean-value k-point, away from Γ, VASP relaxed four starting distortions with PBEsol, in which none bound the hole, and then the likeliest of them with r²SCAN+rVV10. In r²SCAN+rVV10, at that k-point, the undistorted cell's highest filled orbital is 39% on Sb, 37% on Te, 15% on In and 8% on Cd, counting only what lies within spheres about the atoms.", "No self-trapped hole was found. From the likeliest starting structure it spread too far to count as localised in both functionals, even when the forces that it exerts on the atoms were artificially increased. So the trapping energy is given as 0. A large polaron, wider than the cell, isn't ruled out."]}, "run_times": {"this_property": ["Our DFT code, r²SCAN single point, 2 runs (4 atoms): 4 s (64 k-points) and 8 s (256 k-points) on 4 vCPUs (Intel Xeon 6975P-C).", "Our DFT code, r²SCAN single point with band energies, 2 runs (4 atoms, 196 k-points): 5 s (bands at 3 k-points) and 24 s (bands at 98 k-points) on 4 vCPUs.", "Our DFT code, r²SCAN DFPT Γ-point phonons, permittivity and Born charges with their ground state (4 atoms, 256 k-points, further k-points of its own for the field's response): 2.1 min on 4 vCPUs (Intel Xeon 6975P-C)."]}}